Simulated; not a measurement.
{"material": "amorphous Zr₀.₆Ga₀.₄O₁.₈ on 4H-SiC", "family": "amorphous insulators on GaN and silicon carbide", "design": {"channel": "4H-SiC", "host": "Zr", "guest": "Ga", "share": 0.4, "nitrogen": 0}, "what": "one periodic stack of amorphous Zr₀.₆Ga₀.₄O₁.₈ and 4H-SiC(0001), with two interfaces", "formula": "Ga14Zr21C120H24O75Si120", "method": "Quenched from the melt with the learned potential PET-MAD, and partly relaxed in r²SCAN with the channel's inner planes held. The barriers use this stack's line-up, HSE06 edges for the channel, and dielectric-dependent PBE0 edges for the vibrating glass. The channel is two mirrored halves, whose backs are capped with hydrogen and face each other across a gap.", "check_against_measurements": {"summary": "Barriers for holes were compared with 18 photoemission values from three groups, mostly of simple oxides on GaN. A change of insulator within one group's values was 0.63 eV off, against 1.03 eV for predicting no change, but among the metal oxides alone it was hardly better than predicting no change. Barriers for electrons failed the same check (1.6 eV off, no better than no change), and oxynitrides, the interface's own dipole and the other properties are unchecked.", "properties": {"barrier for holes": {"bar": "missed, with an error in a change of 0.63 eV, where 0.5 was allowed and predicting no change gives 1.03", "least_change_taken_as_resolved": "0.65 eV"}}, "failed": {"barrier for electrons": "an error in a change of 1.63 eV, against a bar of 0.50 and 1.60 for predicting no change"}}, "known_limit": "Against 12 measured cases on GaN and SiC, ten of this method's conduction edges were within about 0.8 eV, as often high as low. MgO's was about 3 eV too low, and that of an oxide of Al and Ti 1.5 eV too high. So a change in the barrier for electrons between insulators was no better than predicting none.", "caveats": ["By our own rule, a cell is partly crystallised if its cations' strongest Bragg peak is over half a perfect crystal's. Glassy ones have 0.15 to 0.4 of it, and some lie between.", "The hybrid's gaps of these glasses can miss those of real films by about 2 eV either way. Silica's is 9.9 eV against a measured 8.9 (Afanas'ev and Stesmans, 2000), and MgO's barriers on GaN are 2.3 eV for holes and 0.1 for electrons, against a measured 1.2 and 2.8 (Supardan and colleagues, 2019)."], "quench_ps": 13.8, "partly_crystallised": false, "strongest_bragg_peak_of_the_cations": 0.249, "barriers_ev": {"electrons": 0.478, "holes": 1.909}, "r2scan_gap_at_one_k_point_ev": 2.995, "largest_force_left_ev_angstrom": 0.061, "structure_from_learned_potential": {"lattice_angstrom": [[9.228, 5.328, 0.0], [-9.228, 5.328, 0.0], [0.0, 0.0, 43.53]], "sites_fractional": [["Si", 0.0037, 0.5014, 0.6301], ["Si", 0.1696, 0.8367, 0.6307], ["Si", 0.0035, 0.0017, 0.6293], ["Si", 0.1684, 0.3342, 0.63], ["Si", 0.3384, 0.67, 0.6294], ["Si", 0.3385, 0.1664, 0.6312], ["Si", 0.506, 0.5007, 0.63], ["Si", 0.6702, 0.8346, 0.6308], ["Si", 0.5016, 0.9991, 0.6294], ["Si", 0.6697, 0.332, 0.6289], ["Si", 0.8373, 0.6662, 0.6286], ["Si", 0.8353, 0.1684, 0.6293], ["C", 0.1694, 0.6694, 0.6157], ["C", 0.3354, 0.0002, 0.6151], ["C", 0.1712, 0.1688, 0.6162], ["C", 0.3366, 0.4999, 0.6161], ["C", 0.5045, 0.8344, 0.6153], ["C", 0.503, 0.333, 0.6155], ["C", 0.6703, 0.6684, 0.6154], ["C", 0.836, 0.0016, 0.6157], ["C", 0.6687, 0.166, 0.6151], ["C", 0.8362, 0.499, 0.615], ["C", 0.0027, 0.8348, 0.6153], ["C", 0.0025, 0.3339, 0.6151], ["Si", 0.1671, 0.6675, 0.5722], ["Si", 0.3334, 0.9998, 0.572], ["Si", 0.1677, 0.1672, 0.5722], ["Si", 0.3337, 0.4997, 0.5722], ["Si", 0.5007, 0.8334, 0.5719], ["Si", 0.5002, 0.333, 0.572], ["Si", 0.667, 0.6671, 0.5719], ["Si", 0.8335, 0.0001, 0.572], ["Si", 0.6669, 0.1665, 0.5716], ["Si", 0.8338, 0.4997, 0.5717], ["Si", 0.0006, 0.8336, 0.5718], ["Si", 0.0004, 0.3335, 0.5718], ["C", 0.1667, 0.5, 0.5574], ["C", 0.3333, 0.8333, 0.5574], ["C", 0.1667, 1.0, 0.5574], ["C", 0.3333, 0.3333, 0.5574], ["C", 0.5, 0.6667, 0.5574], ["C", 0.5, 0.1667, 0.5574], ["C", 0.6667, 0.5, 0.5574], ["C", 0.8333, 0.8333, 0.5574], ["C", 0.6667, 1.0, 0.5574], ["C", 0.8333, 0.3333, 0.5574], ["C", 0.0, 0.6667, 0.5574], ["C", 0.0, 0.1667, 0.5574], ["Si", 0.1667, 0.5, 0.5139], ["Si", 0.3333, 0.8333, 0.5139], ["Si", 0.1667, 1.0, 0.5139], ["Si", 0.3333, 0.3333, 0.5139], ["Si", 0.5, 0.6667, 0.5139], ["Si", 0.5, 0.1667, 0.5139], ["Si", 0.6667, 0.5, 0.5139], ["Si", 0.8333, 0.8333, 0.5139], ["Si", 0.6667, 1.0, 0.5139], ["Si", 0.8333, 0.3333, 0.5139], ["Si", 0.0, 0.6667, 0.5139], ["Si", 0.0, 0.1667, 0.5139], ["C", 0.1667, 0.6667, 0.4994], ["C", 0.3333, 0.0, 0.4994], ["C", 0.1667, 0.1667, 0.4994], ["C", 0.3333, 0.5, 0.4994], ["C", 0.5, 0.8333, 0.4994], ["C", 0.5, 0.3333, 0.4994], ["C", 0.6667, 0.6667, 0.4994], ["C", 0.8333, 0.0, 0.4994], ["C", 0.6667, 0.1667, 0.4994], ["C", 0.8333, 0.5, 0.4994], ["C", 0.0, 0.8333, 0.4994], ["C", 0.0, 0.3333, 0.4994], ["Si", 0.1667, 0.6667, 0.456], ["Si", 0.3333, 0.0, 0.456], ["Si", 0.1667, 0.1667, 0.456], ["Si", 0.3333, 0.5, 0.456], ["Si", 0.5, 0.8333, 0.456], ["Si", 0.5, 0.3333, 0.456], ["Si", 0.6667, 0.6667, 0.456], ["Si", 0.8333, 0.0, 0.456], ["Si", 0.6667, 0.1667, 0.456], ["Si", 0.8333, 0.5, 0.456], ["Si", 0.0, 0.8333, 0.456], ["Si", 0.0, 0.3333, 0.456], ["C", 1.0, 0.5, 0.4417], ["C", 0.1667, 0.8333, 0.4417], ["C", 0.0, 0.0, 0.4417], ["C", 0.1667, 0.3333, 0.4417], ["C", 0.3333, 0.6667, 0.4417], ["C", 0.3333, 0.1667, 0.4417], ["C", 0.5, 0.5, 0.4417], ["C", 0.6667, 0.8333, 0.4417], ["C", 0.5, 1.0, 0.4417], ["C", 0.6667, 0.3333, 0.4417], ["C", 0.8333, 0.6667, 0.4417], ["C", 0.8333, 0.1667, 0.4417], ["Si", 1.0, 0.5, 0.3982], ["Si", 0.1667, 0.8333, 0.3982], ["Si", 0.0, 0.0, 0.3982], ["Si", 0.1667, 0.3333, 0.3982], ["Si", 0.3333, 0.6667, 0.3982], ["Si", 0.3333, 0.1667, 0.3982], ["Si", 0.5, 0.5, 0.3982], ["Si", 0.6667, 0.8333, 0.3982], ["Si", 0.5, 1.0, 0.3982], ["Si", 0.6667, 0.3333, 0.3982], ["Si", 0.8333, 0.6667, 0.3982], ["Si", 0.8333, 0.1667, 0.3982], ["C", 0.1667, 0.6667, 0.3837], ["C", 0.3333, 0.0, 0.3837], ["C", 0.1667, 0.1667, 0.3837], ["C", 0.3333, 0.5, 0.3837], ["C", 0.5, 0.8333, 0.3837], ["C", 0.5, 0.3333, 0.3837], ["C", 0.6667, 0.6667, 0.3837], ["C", 0.8333, 0.0, 0.3837], ["C", 0.6667, 0.1667, 0.3837], ["C", 0.8333, 0.5, 0.3837], ["C", 0.0, 0.8333, 0.3837], ["C", 0.0, 0.3333, 0.3837], ["H", 0.1667, 0.6667, 0.3591], ["H", 0.3333, 0.0, 0.3591], ["H", 0.1667, 0.1667, 0.3591], ["H", 0.3333, 0.5, 0.3591], ["H", 0.5, 0.8333, 0.3591], ["H", 0.5, 0.3333, 0.3591], ["H", 0.6667, 0.6667, 0.3591], ["H", 0.8333, 0.0, 0.3591], ["H", 0.6667, 0.1667, 0.3591], ["H", 0.8333, 0.5, 0.3591], ["H", 0.0, 0.8333, 0.3591], ["H", 0.0, 0.3333, 0.3591], ["Si", 0.0014, 0.504, 0.9991], ["Si", 0.1604, 0.8365, 0.9993], ["Si", 0.0003, 0.0064, 0.0004], ["Si", 0.1682, 0.338, 0.9997], ["Si", 0.3306, 0.675, 0.9997], ["Si", 0.336, 0.1734, 0.9993], ["Si", 0.4959, 0.5012, 0.0022], ["Si", 0.662, 0.8331, 0.9994], ["Si", 0.5015, 0.0047, 0.0004], ["Si", 0.6689, 0.3385, 0.9997], ["Si", 0.8308, 0.6738, 0.9978], ["Si", 0.8349, 0.1696, 0.9998], ["C", 0.1645, 0.672, 0.0145], ["C", 0.332, 0.0036, 0.0129], ["C", 0.1691, 0.1716, 0.0142], ["C", 0.331, 0.5061, 0.0143], ["C", 0.4993, 0.8377, 0.0144], ["C", 0.5005, 0.336, 0.015], ["C", 0.6645, 0.6685, 0.0143], ["C", 0.8305, 0.0002, 0.014], ["C", 0.6677, 0.1707, 0.0143], ["C", 0.8345, 0.5068, 0.0128], ["C", 0.9967, 0.8374, 0.0141], ["C", 0.0013, 0.3371, 0.0141], ["Si", 0.1662, 0.6676, 0.0577], ["Si", 0.3329, 0.0006, 0.0574], ["Si", 0.1674, 0.1675, 0.0578], ["Si", 0.3324, 0.5011, 0.0579], ["Si", 0.5, 0.8341, 0.0578], ["Si", 0.5, 0.3334, 0.0581], ["Si", 0.6669, 0.6672, 0.0578], ["Si", 0.8325, 0.9996, 0.0576], ["Si", 0.667, 0.1673, 0.0577], ["Si", 0.8337, 0.5016, 0.057], ["Si", 0.9991, 0.8335, 0.0576], ["Si", 0.0004, 0.3342, 0.0576], ["C", 0.1667, 0.5, 0.0722], ["C", 0.3333, 0.8333, 0.0722], ["C", 0.1667, 1.0, 0.0722], ["C", 0.3333, 0.3333, 0.0722], ["C", 0.5, 0.6667, 0.0722], ["C", 0.5, 0.1667, 0.0722], ["C", 0.6667, 0.5, 0.0722], ["C", 0.8333, 0.8333, 0.0722], ["C", 0.6667, 1.0, 0.0722], ["C", 0.8333, 0.3333, 0.0722], ["C", 0.0, 0.6667, 0.0722], ["C", 0.0, 0.1667, 0.0722], ["Si", 0.1667, 0.5, 0.1157], ["Si", 0.3333, 0.8333, 0.1157], ["Si", 0.1667, 1.0, 0.1157], ["Si", 0.3333, 0.3333, 0.1157], ["Si", 0.5, 0.6667, 0.1157], ["Si", 0.5, 0.1667, 0.1157], ["Si", 0.6667, 0.5, 0.1157], ["Si", 0.8333, 0.8333, 0.1157], ["Si", 0.6667, 1.0, 0.1157], ["Si", 0.8333, 0.3333, 0.1157], ["Si", 0.0, 0.6667, 0.1157], ["Si", 0.0, 0.1667, 0.1157], ["C", 0.1667, 0.6667, 0.1302], ["C", 0.3333, 0.0, 0.1302], ["C", 0.1667, 0.1667, 0.1302], ["C", 0.3333, 0.5, 0.1302], ["C", 0.5, 0.8333, 0.1302], ["C", 0.5, 0.3333, 0.1302], ["C", 0.6667, 0.6667, 0.1302], ["C", 0.8333, 0.0, 0.1302], ["C", 0.6667, 0.1667, 0.1302], ["C", 0.8333, 0.5, 0.1302], ["C", 0.0, 0.8333, 0.1302], ["C", 0.0, 0.3333, 0.1302], ["Si", 0.1667, 0.6667, 0.1735], ["Si", 0.3333, 0.0, 0.1735], ["Si", 0.1667, 0.1667, 0.1735], ["Si", 0.3333, 0.5, 0.1735], ["Si", 0.5, 0.8333, 0.1735], ["Si", 0.5, 0.3333, 0.1735], ["Si", 0.6667, 0.6667, 0.1735], ["Si", 0.8333, 0.0, 0.1735], ["Si", 0.6667, 0.1667, 0.1735], ["Si", 0.8333, 0.5, 0.1735], ["Si", 0.0, 0.8333, 0.1735], ["Si", 0.0, 0.3333, 0.1735], ["C", 1.0, 0.5, 0.1879], ["C", 0.1667, 0.8333, 0.1879], ["C", 0.0, 0.0, 0.1879], ["C", 0.1667, 0.3333, 0.1879], ["C", 0.3333, 0.6667, 0.1879], ["C", 0.3333, 0.1667, 0.1879], ["C", 0.5, 0.5, 0.1879], ["C", 0.6667, 0.8333, 0.1879], ["C", 0.5, 1.0, 0.1879], ["C", 0.6667, 0.3333, 0.1879], ["C", 0.8333, 0.6667, 0.1879], ["C", 0.8333, 0.1667, 0.1879], ["Si", 1.0, 0.5, 0.2314], ["Si", 0.1667, 0.8333, 0.2314], ["Si", 0.0, 0.0, 0.2314], ["Si", 0.1667, 0.3333, 0.2314], ["Si", 0.3333, 0.6667, 0.2314], ["Si", 0.3333, 0.1667, 0.2314], ["Si", 0.5, 0.5, 0.2314], ["Si", 0.6667, 0.8333, 0.2314], ["Si", 0.5, 1.0, 0.2314], ["Si", 0.6667, 0.3333, 0.2314], ["Si", 0.8333, 0.6667, 0.2314], ["Si", 0.8333, 0.1667, 0.2314], ["C", 0.1667, 0.6667, 0.2459], ["C", 0.3333, 0.0, 0.2459], ["C", 0.1667, 0.1667, 0.2459], ["C", 0.3333, 0.5, 0.2459], ["C", 0.5, 0.8333, 0.2459], ["C", 0.5, 0.3333, 0.2459], ["C", 0.6667, 0.6667, 0.2459], ["C", 0.8333, 0.0, 0.2459], ["C", 0.6667, 0.1667, 0.2459], ["C", 0.8333, 0.5, 0.2459], ["C", 0.0, 0.8333, 0.2459], ["C", 0.0, 0.3333, 0.2459], ["H", 0.1667, 0.6667, 0.2704], ["H", 0.3333, 0.0, 0.2704], ["H", 0.1667, 0.1667, 0.2704], ["H", 0.3333, 0.5, 0.2704], ["H", 0.5, 0.8333, 0.2704], ["H", 0.5, 0.3333, 0.2704], ["H", 0.6667, 0.6667, 0.2704], ["H", 0.8333, 0.0, 0.2704], ["H", 0.6667, 0.1667, 0.2704], ["H", 0.8333, 0.5, 0.2704], ["H", 0.0, 0.8333, 0.2704], ["H", 0.0, 0.3333, 0.2704], ["O", 0.9045, 0.264, 0.9011], ["O", 0.0048, 0.8482, 0.7732], ["Zr", 0.9847, 0.8163, 0.6992], ["O", 0.3695, 0.2324, 0.8519], ["Zr", 0.3343, 0.3346, 0.7586], ["O", 0.3647, 0.8459, 0.8551], ["O", 0.3562, 0.1898, 0.9603], ["O", 0.8567, 0.1906, 0.7251], ["O", 0.1782, 0.9864, 0.7244], ["O", 0.1759, 0.5267, 0.726], ["Zr", 0.9942, 0.499, 0.7485], ["Zr", 0.8431, 0.6808, 0.7959], ["O", 0.5182, 0.3837, 0.7321], ["O", 0.9207, 0.3743, 0.8384], ["Zr", 0.8845, 0.6888, 0.8655], ["O", 0.5108, 0.1773, 0.9017], ["O", 0.1357, 0.5509, 0.8945], ["Zr", 0.6626, 0.4863, 0.6968], ["O", 0.5288, 0.501, 0.6673], ["Zr", 0.2329, 0.7879, 0.8177], ["O", 0.0095, 0.02, 0.9628], ["O", 0.6019, 0.2186, 0.8433], ["Ga", 0.0459, 0.0326, 0.7573], ["O", 0.0264, 0.6939, 0.726], ["O", 0.7915, 0.4029, 0.7216], ["O", 0.347, 0.1585, 0.6684], ["Ga", 0.7344, 0.2289, 0.6968], ["O", 0.4332, 0.7699, 0.7958], ["O", 0.4665, 0.2772, 0.7868], ["Ga", 0.345, 0.3409, 0.9369], ["O", 0.8054, 0.4944, 0.7762], ["Ga", 0.1818, 0.5239, 0.6847], ["Zr", 0.3394, 0.0025, 0.8806], ["O", 0.5605, 0.1515, 0.7216], ["Ga", 0.1774, 0.8484, 0.7532], ["O", 0.0178, 0.5144, 0.9618], ["O", 0.1374, 0.8312, 0.9615], ["O", 0.9385, 0.022, 0.9049], ["Zr", 0.9954, 0.202, 0.9301], ["O", 0.0185, 0.3796, 0.7794], ["Zr", 0.6254, 0.634, 0.9314], ["O", 0.1674, 0.8518, 0.6687], ["Zr", 0.1453, 0.6745, 0.9325], ["O", 0.2157, 0.589, 0.8334], ["O", 0.4827, 0.4924, 0.9645], ["Zr", 0.6622, 0.7956, 0.7132], ["O", 0.3095, 0.9595, 0.7857], ["O", 0.6786, 0.3323, 0.6671], ["O", 0.3317, 0.8487, 0.7276], ["Ga", 0.4986, 0.8486, 0.9368], ["O", 0.6352, 0.9611, 0.9071], ["O", 0.1933, 0.0066, 0.9069], ["O", 0.7648, 0.6792, 0.7185], ["Zr", 0.6292, 0.2998, 0.7597], ["Ga", 0.9497, 0.0597, 0.8234], ["Ga", 0.2538, 0.3076, 0.8641], ["O", 0.2261, 0.9657, 0.8399], ["O", 0.1792, 0.3325, 0.9618], ["Ga", 0.7503, 0.2087, 0.8267], ["O", 0.5052, 0.0101, 0.9618], ["O", 0.8363, 0.1732, 0.6678], ["O", 0.0125, 0.4992, 0.6675], ["Zr", 0.3669, 0.0163, 0.6975], ["O", 0.7046, 0.1792, 0.7842], ["O", 0.6198, 0.9087, 0.744], ["Zr", 0.5889, 0.3674, 0.8684], ["O", 0.82, 0.6929, 0.96], ["Zr", 0.5, 0.6403, 0.8156], ["O", 0.8058, 0.4762, 0.883], ["Zr", 0.0008, 0.1579, 0.6979], ["O", 0.4723, 0.635, 0.7252], ["O", 0.8452, 0.6609, 0.6662], ["O", 0.9088, 0.9567, 0.7214], ["O", 0.521, 0.4348, 0.9097], ["Ga", 0.0895, 0.4085, 0.8179], ["O", 0.6652, 0.334, 0.9624], ["O", 0.675, 0.8388, 0.6683], ["O", 0.3276, 0.6999, 0.9624], ["Ga", 0.5237, 0.1791, 0.9428], ["O", 0.7903, 0.0681, 0.8403], ["Ga", 0.3184, 0.1155, 0.8106], ["O", 0.8499, 0.1708, 0.9631], ["O", 0.3494, 0.4944, 0.7824], ["O", 0.6689, 0.6941, 0.7887], ["O", 0.7828, 0.755, 0.8995], ["O", 0.5666, 0.7678, 0.8539], ["Zr", 0.0027, 0.8901, 0.9273], ["O", 0.9067, 0.0528, 0.7817], ["O", 0.1587, 0.6763, 0.7742], ["O", 0.8953, 0.8803, 0.8416], ["Zr", 0.7432, 0.9267, 0.8771], ["O", 0.0192, 0.7266, 0.9042], ["O", 0.3801, 0.4995, 0.8546], ["Zr", 0.3512, 0.6668, 0.8755], ["O", 0.2099, 0.2944, 0.9056], ["O", 0.501, 0.0021, 0.6668], ["Ga", 0.9462, 0.4217, 0.8798], ["O", 0.3395, 0.6675, 0.6667], ["O", 0.1549, 0.3361, 0.6688], ["Ga", 0.7679, 0.0755, 0.7607], ["O", 0.6363, 0.8123, 0.9617], ["O", 0.0052, 0.0061, 0.6673], ["O", 0.4721, 0.6714, 0.914], ["O", 0.1482, 0.2257, 0.7316], ["O", 0.0013, 0.6909, 0.8288], ["O", 0.1954, 0.1526, 0.7854], ["Zr", 0.3722, 0.7114, 0.7516], ["O", 0.3364, 0.8317, 0.9114], ["O", 0.1008, 0.2474, 0.8358], ["O", 0.6942, 0.5625, 0.8409]]}, "structure_after_r2scan": {"lattice_angstrom": [[9.228, 5.328, 0.0], [-9.228, 5.328, 0.0], [0.0, 0.0, 43.53]], "sites_fractional": [["Si", 0.0022, 0.4996, 0.6299], ["Si", 0.1678, 0.8342, 0.6305], ["Si", 0.0018, 0.9996, 0.6292], ["Si", 0.1665, 0.3319, 0.6298], ["Si", 0.3365, 0.6677, 0.6295], ["Si", 0.3369, 0.1645, 0.6313], ["Si", 0.5045, 0.499, 0.63], ["Si", 0.6687, 0.833, 0.6306], ["Si", 0.5004, 0.9974, 0.6293], ["Si", 0.6684, 0.3304, 0.6288], ["Si", 0.8354, 0.6641, 0.6285], ["Si", 0.8339, 0.167, 0.6291], ["C", 0.1683, 0.6677, 0.6156], ["C", 0.3341, 0.9986, 0.6152], ["C", 0.1698, 0.1668, 0.6163], ["C", 0.3353, 0.4983, 0.6162], ["C", 0.5028, 0.8327, 0.6154], ["C", 0.5015, 0.3314, 0.6156], ["C", 0.6689, 0.6669, 0.6154], ["C", 0.8349, 0.0003, 0.6157], ["C", 0.6673, 0.1645, 0.6151], ["C", 0.8347, 0.4975, 0.615], ["C", 0.0012, 0.8329, 0.6153], ["C", 0.0011, 0.3325, 0.615], ["Si", 0.1669, 0.6672, 0.5721], ["Si", 0.3332, 0.9995, 0.572], ["Si", 0.1675, 0.1669, 0.5722], ["Si", 0.3336, 0.4993, 0.5722], ["Si", 0.5004, 0.8331, 0.5719], ["Si", 0.4999, 0.3326, 0.572], ["Si", 0.6668, 0.6668, 0.572], ["Si", 0.8333, 0.9999, 0.572], ["Si", 0.6666, 0.1662, 0.5716], ["Si", 0.8336, 0.4994, 0.5717], ["Si", 0.0003, 0.8333, 0.5718], ["Si", 0.0001, 0.3331, 0.5717], ["C", 0.1667, 0.5, 0.5574], ["C", 0.3333, 0.8333, 0.5574], ["C", 0.1667, 1.0, 0.5574], ["C", 0.3333, 0.3333, 0.5574], ["C", 0.5, 0.6667, 0.5574], ["C", 0.5, 0.1667, 0.5574], ["C", 0.6667, 0.5, 0.5574], ["C", 0.8333, 0.8333, 0.5574], ["C", 0.6667, 1.0, 0.5574], ["C", 0.8333, 0.3333, 0.5574], ["C", 0.0, 0.6667, 0.5574], ["C", 0.0, 0.1667, 0.5574], ["Si", 0.1667, 0.5, 0.5139], ["Si", 0.3333, 0.8333, 0.5139], ["Si", 0.1667, 1.0, 0.5139], ["Si", 0.3333, 0.3333, 0.5139], ["Si", 0.5, 0.6667, 0.5139], ["Si", 0.5, 0.1667, 0.5139], ["Si", 0.6667, 0.5, 0.5139], ["Si", 0.8333, 0.8333, 0.5139], ["Si", 0.6667, 1.0, 0.5139], ["Si", 0.8333, 0.3333, 0.5139], ["Si", 0.0, 0.6667, 0.5139], ["Si", 0.0, 0.1667, 0.5139], ["C", 0.1667, 0.6667, 0.4994], ["C", 0.3333, 0.0, 0.4994], ["C", 0.1667, 0.1667, 0.4994], ["C", 0.3333, 0.5, 0.4994], ["C", 0.5, 0.8333, 0.4994], ["C", 0.5, 0.3333, 0.4994], ["C", 0.6667, 0.6667, 0.4994], ["C", 0.8333, 0.0, 0.4994], ["C", 0.6667, 0.1667, 0.4994], ["C", 0.8333, 0.5, 0.4994], ["C", 0.0, 0.8333, 0.4994], ["C", 0.0, 0.3333, 0.4994], ["Si", 0.1667, 0.6667, 0.456], ["Si", 0.3333, 0.0, 0.456], ["Si", 0.1667, 0.1667, 0.456], ["Si", 0.3333, 0.5, 0.456], ["Si", 0.5, 0.8333, 0.456], ["Si", 0.5, 0.3333, 0.456], ["Si", 0.6667, 0.6667, 0.456], ["Si", 0.8333, 0.0, 0.456], ["Si", 0.6667, 0.1667, 0.456], ["Si", 0.8333, 0.5, 0.456], ["Si", 0.0, 0.8333, 0.456], ["Si", 0.0, 0.3333, 0.456], ["C", 1.0, 0.5, 0.4417], ["C", 0.1667, 0.8333, 0.4417], ["C", 0.0, 0.0, 0.4417], ["C", 0.1667, 0.3333, 0.4417], ["C", 0.3333, 0.6667, 0.4417], ["C", 0.3333, 0.1667, 0.4417], ["C", 0.5, 0.5, 0.4417], ["C", 0.6667, 0.8333, 0.4417], ["C", 0.5, 1.0, 0.4417], ["C", 0.6667, 0.3333, 0.4417], ["C", 0.8333, 0.6667, 0.4417], ["C", 0.8333, 0.1667, 0.4417], ["Si", 1.0, 0.5, 0.3982], ["Si", 0.1667, 0.8333, 0.3982], ["Si", 0.0, 0.0, 0.3982], ["Si", 0.1667, 0.3333, 0.3982], ["Si", 0.3333, 0.6667, 0.3982], ["Si", 0.3333, 0.1667, 0.3982], ["Si", 0.5, 0.5, 0.3982], ["Si", 0.6667, 0.8333, 0.3982], ["Si", 0.5, 1.0, 0.3982], ["Si", 0.6667, 0.3333, 0.3982], ["Si", 0.8333, 0.6667, 0.3982], ["Si", 0.8333, 0.1667, 0.3982], ["C", 0.1667, 0.6667, 0.3837], ["C", 0.3333, 0.0, 0.3837], ["C", 0.1667, 0.1667, 0.3837], ["C", 0.3333, 0.5, 0.3837], ["C", 0.5, 0.8333, 0.3837], ["C", 0.5, 0.3333, 0.3837], ["C", 0.6667, 0.6667, 0.3837], ["C", 0.8333, 0.0, 0.3837], ["C", 0.6667, 0.1667, 0.3837], ["C", 0.8333, 0.5, 0.3837], ["C", 0.0, 0.8333, 0.3837], ["C", 0.0, 0.3333, 0.3837], ["H", 0.1667, 0.6667, 0.3591], ["H", 0.3333, 0.0, 0.3591], ["H", 0.1667, 0.1667, 0.3591], ["H", 0.3333, 0.5, 0.3591], ["H", 0.5, 0.8333, 0.3591], ["H", 0.5, 0.3333, 0.3591], ["H", 0.6667, 0.6667, 0.3591], ["H", 0.8333, 0.0, 0.3591], ["H", 0.6667, 0.1667, 0.3591], ["H", 0.8333, 0.5, 0.3591], ["H", 0.0, 0.8333, 0.3591], ["H", 0.0, 0.3333, 0.3591], ["Si", 0.9997, 0.4999, 0.9994], ["Si", 0.1591, 0.8324, 0.9993], ["Si", 0.9993, 0.0028, 0.0003], ["Si", 0.1665, 0.3342, 0.9997], ["Si", 0.3294, 0.6711, 0.0001], ["Si", 0.3346, 0.1698, 0.9996], ["Si", 0.4945, 0.4976, 0.0022], ["Si", 0.6606, 0.8295, 0.9994], ["Si", 0.5002, 0.0009, 0.0004], ["Si", 0.6671, 0.3349, 0.9997], ["Si", 0.8294, 0.6702, 0.9981], ["Si", 0.8336, 0.1664, 0.9996], ["C", 0.1633, 0.6685, 0.0146], ["C", 0.3308, 0.0001, 0.0128], ["C", 0.1678, 0.1684, 0.0142], ["C", 0.3298, 0.5027, 0.0143], ["C", 0.4983, 0.8346, 0.0144], ["C", 0.4993, 0.3332, 0.0151], ["C", 0.6632, 0.6653, 0.0143], ["C", 0.8296, 0.9972, 0.0138], ["C", 0.6667, 0.1676, 0.0142], ["C", 0.8331, 0.5034, 0.0128], ["C", 0.996, 0.8345, 0.0141], ["C", 0.9999, 0.3338, 0.0141], ["Si", 0.1659, 0.6669, 0.0577], ["Si", 0.3326, 0.9999, 0.0573], ["Si", 0.1671, 0.167, 0.0577], ["Si", 0.332, 0.5005, 0.0578], ["Si", 0.4999, 0.8337, 0.0578], ["Si", 0.4999, 0.3329, 0.0581], ["Si", 0.6666, 0.6666, 0.0577], ["Si", 0.8322, 0.9989, 0.0574], ["Si", 0.6669, 0.1667, 0.0576], ["Si", 0.8333, 0.5009, 0.057], ["Si", 0.9989, 0.833, 0.0575], ["Si", 0.0002, 0.3335, 0.0575], ["C", 0.1667, 0.5, 0.0722], ["C", 0.3333, 0.8333, 0.0722], ["C", 0.1667, 1.0, 0.0722], ["C", 0.3333, 0.3333, 0.0722], ["C", 0.5, 0.6667, 0.0722], ["C", 0.5, 0.1667, 0.0722], ["C", 0.6667, 0.5, 0.0722], ["C", 0.8333, 0.8333, 0.0722], ["C", 0.6667, 1.0, 0.0722], ["C", 0.8333, 0.3333, 0.0722], ["C", 0.0, 0.6667, 0.0722], ["C", 0.0, 0.1667, 0.0722], ["Si", 0.1667, 0.5, 0.1157], ["Si", 0.3333, 0.8333, 0.1157], ["Si", 0.1667, 1.0, 0.1157], ["Si", 0.3333, 0.3333, 0.1157], ["Si", 0.5, 0.6667, 0.1157], ["Si", 0.5, 0.1667, 0.1157], ["Si", 0.6667, 0.5, 0.1157], ["Si", 0.8333, 0.8333, 0.1157], ["Si", 0.6667, 1.0, 0.1157], ["Si", 0.8333, 0.3333, 0.1157], ["Si", 0.0, 0.6667, 0.1157], ["Si", 0.0, 0.1667, 0.1157], ["C", 0.1667, 0.6667, 0.1302], ["C", 0.3333, 0.0, 0.1302], ["C", 0.1667, 0.1667, 0.1302], ["C", 0.3333, 0.5, 0.1302], ["C", 0.5, 0.8333, 0.1302], ["C", 0.5, 0.3333, 0.1302], ["C", 0.6667, 0.6667, 0.1302], ["C", 0.8333, 0.0, 0.1302], ["C", 0.6667, 0.1667, 0.1302], ["C", 0.8333, 0.5, 0.1302], ["C", 0.0, 0.8333, 0.1302], ["C", 0.0, 0.3333, 0.1302], ["Si", 0.1667, 0.6667, 0.1735], ["Si", 0.3333, 0.0, 0.1735], ["Si", 0.1667, 0.1667, 0.1735], ["Si", 0.3333, 0.5, 0.1735], ["Si", 0.5, 0.8333, 0.1735], ["Si", 0.5, 0.3333, 0.1735], ["Si", 0.6667, 0.6667, 0.1735], ["Si", 0.8333, 0.0, 0.1735], ["Si", 0.6667, 0.1667, 0.1735], ["Si", 0.8333, 0.5, 0.1735], ["Si", 0.0, 0.8333, 0.1735], ["Si", 0.0, 0.3333, 0.1735], ["C", 1.0, 0.5, 0.1879], ["C", 0.1667, 0.8333, 0.1879], ["C", 0.0, 0.0, 0.1879], ["C", 0.1667, 0.3333, 0.1879], ["C", 0.3333, 0.6667, 0.1879], ["C", 0.3333, 0.1667, 0.1879], ["C", 0.5, 0.5, 0.1879], ["C", 0.6667, 0.8333, 0.1879], ["C", 0.5, 1.0, 0.1879], ["C", 0.6667, 0.3333, 0.1879], ["C", 0.8333, 0.6667, 0.1879], ["C", 0.8333, 0.1667, 0.1879], ["Si", 1.0, 0.5, 0.2314], ["Si", 0.1667, 0.8333, 0.2314], ["Si", 0.0, 0.0, 0.2314], ["Si", 0.1667, 0.3333, 0.2314], ["Si", 0.3333, 0.6667, 0.2314], ["Si", 0.3333, 0.1667, 0.2314], ["Si", 0.5, 0.5, 0.2314], ["Si", 0.6667, 0.8333, 0.2314], ["Si", 0.5, 1.0, 0.2314], ["Si", 0.6667, 0.3333, 0.2314], ["Si", 0.8333, 0.6667, 0.2314], ["Si", 0.8333, 0.1667, 0.2314], ["C", 0.1667, 0.6667, 0.2459], ["C", 0.3333, 0.0, 0.2459], ["C", 0.1667, 0.1667, 0.2459], ["C", 0.3333, 0.5, 0.2459], ["C", 0.5, 0.8333, 0.2459], ["C", 0.5, 0.3333, 0.2459], ["C", 0.6667, 0.6667, 0.2459], ["C", 0.8333, 0.0, 0.2459], ["C", 0.6667, 0.1667, 0.2459], ["C", 0.8333, 0.5, 0.2459], ["C", 0.0, 0.8333, 0.2459], ["C", 0.0, 0.3333, 0.2459], ["H", 0.1667, 0.6667, 0.2704], ["H", 0.3333, 0.0, 0.2704], ["H", 0.1667, 0.1667, 0.2704], ["H", 0.3333, 0.5, 0.2704], ["H", 0.5, 0.8333, 0.2704], ["H", 0.5, 0.3333, 0.2704], ["H", 0.6667, 0.6667, 0.2704], ["H", 0.8333, 0.0, 0.2704], ["H", 0.6667, 0.1667, 0.2704], ["H", 0.8333, 0.5, 0.2704], ["H", 0.0, 0.8333, 0.2704], ["H", 0.0, 0.3333, 0.2704], ["O", 0.9013, 0.2442, 0.9], ["O", 0.9979, 0.8379, 0.773], ["Zr", 0.9805, 0.8093, 0.699], ["O", 0.3669, 0.2223, 0.852], ["Zr", 0.3287, 0.3236, 0.7582], ["O", 0.3597, 0.831, 0.8552], ["O", 0.3536, 0.1833, 0.9605], ["O", 0.8495, 0.1793, 0.7249], ["O", 0.1735, 0.9788, 0.7245], ["O", 0.1694, 0.5173, 0.7256], ["Zr", 0.989, 0.4906, 0.7486], ["Zr", 0.8386, 0.6728, 0.7968], ["O", 0.5149, 0.3763, 0.7323], ["O", 0.9151, 0.3606, 0.8387], ["Zr", 0.8793, 0.6716, 0.8663], ["O", 0.5076, 0.166, 0.9022], ["O", 0.1311, 0.5366, 0.8953], ["Zr", 0.657, 0.4795, 0.6967], ["O", 0.5263, 0.4986, 0.6674], ["Zr", 0.2287, 0.7753, 0.8177], ["O", 0.0082, 0.0134, 0.9625], ["O", 0.5937, 0.2001, 0.8443], ["Ga", 0.0404, 0.0228, 0.7569], ["O", 0.0218, 0.686, 0.7256], ["O", 0.7872, 0.3948, 0.7217], ["O", 0.3437, 0.1546, 0.6687], ["Ga", 0.7293, 0.222, 0.6967], ["O", 0.4253, 0.7591, 0.7956], ["O", 0.4606, 0.2653, 0.7866], ["Ga", 0.3416, 0.334, 0.937], ["O", 0.8008, 0.4867, 0.7764], ["Ga", 0.1776, 0.5189, 0.6843], ["Zr", 0.3386, 0.9908, 0.8806], ["O", 0.5565, 0.1441, 0.7217], ["Ga", 0.1715, 0.8386, 0.753], ["O", 0.0149, 0.5067, 0.9621], ["O", 0.1348, 0.8229, 0.9614], ["O", 0.9351, 0.0073, 0.905], ["Zr", 0.9924, 0.1881, 0.9306], ["O", 0.0114, 0.3698, 0.7793], ["Zr", 0.6233, 0.6253, 0.9317], ["O", 0.1645, 0.8475, 0.6686], ["Zr", 0.1425, 0.6639, 0.9331], ["O", 0.2107, 0.5755, 0.8333], ["O", 0.4805, 0.4858, 0.9645], ["Zr", 0.657, 0.7888, 0.7127], ["O", 0.3024, 0.9465, 0.7856], ["O", 0.6751, 0.3281, 0.6671], ["O", 0.3274, 0.8413, 0.7273], ["Ga", 0.4952, 0.8391, 0.937], ["O", 0.6315, 0.9474, 0.9068], ["O", 0.1895, 0.9908, 0.9064], ["O", 0.7592, 0.6726, 0.7184], ["Zr", 0.6261, 0.2923, 0.7599], ["Ga", 0.9444, 0.046, 0.823], ["Ga", 0.2487, 0.294, 0.8641], ["O", 0.2271, 0.9558, 0.8399], ["O", 0.1762, 0.3266, 0.9616], ["Ga", 0.7441, 0.1953, 0.8271], ["O", 0.5035, 0.0035, 0.9617], ["O", 0.8343, 0.1704, 0.6677], ["O", 0.0099, 0.497, 0.6673], ["Zr", 0.3622, 0.0096, 0.697], ["O", 0.6987, 0.1694, 0.7844], ["O", 0.6146, 0.8987, 0.7443], ["Zr", 0.5846, 0.3531, 0.869], ["O", 0.8187, 0.6883, 0.9602], ["Zr", 0.4892, 0.6283, 0.8155], ["O", 0.8023, 0.4598, 0.8837], ["Zr", 0.9969, 0.152, 0.6975], ["O", 0.4672, 0.6285, 0.7245], ["O", 0.8416, 0.6571, 0.6662], ["O", 0.9052, 0.9496, 0.7212], ["O", 0.5173, 0.424, 0.91], ["Ga", 0.0833, 0.3955, 0.8178], ["O", 0.6621, 0.3293, 0.9624], ["O", 0.6738, 0.8365, 0.6682], ["O", 0.3257, 0.6931, 0.9626], ["Ga", 0.5207, 0.1727, 0.9433], ["O", 0.7844, 0.0536, 0.8398], ["Ga", 0.3135, 0.1032, 0.8101], ["O", 0.848, 0.1655, 0.9628], ["O", 0.3422, 0.4829, 0.7819], ["O", 0.6602, 0.6783, 0.7898], ["O", 0.7785, 0.7419, 0.8991], ["O", 0.5612, 0.755, 0.8539], ["Zr", 0.9996, 0.8779, 0.9277], ["O", 0.9007, 0.0419, 0.7814], ["O", 0.153, 0.6664, 0.774], ["O", 0.8889, 0.8651, 0.8406], ["Zr", 0.7403, 0.915, 0.8768], ["O", 0.0121, 0.7109, 0.9049], ["O", 0.3736, 0.4865, 0.8547], ["Zr", 0.3471, 0.6538, 0.8759], ["O", 0.2054, 0.2803, 0.9056], ["O", 0.4993, 0.9992, 0.6668], ["Ga", 0.9426, 0.4058, 0.8804], ["O", 0.3357, 0.6644, 0.6668], ["O", 0.1513, 0.3315, 0.6687], ["Ga", 0.7626, 0.0667, 0.7607], ["O", 0.6337, 0.8051, 0.9617], ["O", 0.0022, 0.0016, 0.6673], ["O", 0.4664, 0.658, 0.9144], ["O", 0.1424, 0.2171, 0.7317], ["O", 0.9984, 0.681, 0.8292], ["O", 0.1906, 0.1407, 0.7851], ["Zr", 0.3665, 0.7029, 0.7511], ["O", 0.3335, 0.8197, 0.9115], ["O", 0.0949, 0.2338, 0.8357], ["O", 0.6919, 0.546, 0.8417]]}, "definitions": "The barrier for holes is the channel's valence edge less the insulator's, and that for electrons is the insulator's conduction edge less the channel's. By our own rule, the glass's valence edge passes over one filled level for every 20 anions, which in oxides usually puts it 0.2 to 0.7 eV under the highest, and with nitrogen can put it further. Its conduction edge passes over up to as many empty levels that are spread over fewer than ten atoms.", "run_times": ["r²SCAN and HSE06 on the channel's crystal (8 atoms): 8 s on 16 vCPUs (Intel Xeon).", "melt, quench and vibrations of the glass with PET-MAD, 6 runs (112 atoms): 2,018 to 3,136 s each on 4 vCPUs (AMD EPYC).", "r²SCAN relaxation of the glass in the DFT code, 6 runs (112 atoms): 100 to 1,210 s each on 16 vCPUs (AMD EPYC, Intel Xeon).", "levels of the glass in the DFT code, once with HSE06 and twice with dielectric-dependent PBE0, 6 runs (112 atoms): 332 to 694 s each on 16 vCPUs (AMD EPYC, Intel Xeon).", "melt and quench of the insulator on the channel with PET-MAD, 10 runs (278 atoms): 1,293 to 3,552 s each on 16 vCPUs (AMD EPYC).", "r²SCAN relaxation of the stack in the DFT code, 10 runs (374 atoms): 189 to 308 s each on 16 vCPUs (AMD EPYC, Intel Xeon)."]}